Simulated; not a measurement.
{"formula": "Y4AuTe2Se", "space_group": "P2/m", "property": "relaxed structure and formation energy", "method": {"name": "r²SCAN+rVV10", "program": "our DFT code"}, "notes": ["A learned potential took the relaxation's first steps, and DFT finished it. No distortion of lower symmetry was looked for, except any that an order of spins or orbitals brings, so the crystal may be unstable against one.", "The values with spin–orbit coupling rest on a further run, with no atom moved. All the others leave it out. In our tests on six compounds, our DFT code and VASP differed by 0.01 eV per atom on average in the coupling's effect on the formation energy.", "The hull is built from a list of measured and predicted phases of these elements, in the same method. Most of those were relaxed by a learned potential and then loosely by DFT, which in a few left the potential's cell as it was.", "In our tests the cohesive energies of 22 transition metals missed by 0.4 eV per atom on average, and a compound carries its elements' errors in proportion.", "The states at the Fermi level are averaged over about 0.1 eV.", "A label such as Y1 counts that element's sites, in the structure's order.", "The formation energy is relative to hcp Y (ferromagnetic in r²SCAN+rVV10, unlike the real metal; the moments lower that metal by about 40 meV per Y atom), fcc Au, trigonal Te and trigonal Se.", "Our list of phases has no other structure of this formula, so none was compared."], "structure": {"cell": {"a": 7.434, "b": 4.125, "c": 7.438, "beta": 108.35}, "sites": [["Y", "2m", 0.2532, 0, 0.7747], ["Y", "2n", 0.2342, 0.5, 0.2232], ["Au", "1a", 0, 0, 0], ["Te", "1f", 0, 0.5, 0.5], ["Te", "1g", 0.5, 0, 0.5], ["Se", "1e", 0.5, 0.5, 0]], "relaxed_in": "r²SCAN+rVV10", "before_relaxation": {"source": "a calculated one from the Alexandria database", "space_group": "P2/m", "cell": {"a": 7.474, "b": 4.156, "c": 7.483, "beta": 108.43}, "sites": [["Y", "2m", 0.2561, 0, 0.7731], ["Y", "2n", 0.2365, 0.5, 0.2246], ["Au", "1a", 0, 0, 0], ["Te", "1f", 0, 0.5, 0.5], ["Te", "1g", 0.5, 0, 0.5], ["Se", "1e", 0.5, 0.5, 0]]}}, "values": {"formation_energy_eV_per_atom": -1.54, "energy_above_hull_meV_per_atom": 23, "cohesive_energy_eV_per_atom": 5.15, "band_gap_eV": 0.0, "states_at_fermi_level_per_eV_per_atom": 0.56, "unenhanced_sommerfeld_coefficient_mJ_per_K2_per_mol_of_atoms": 1.33, "density_g_per_cm3": 6.8, "volume_Å3_per_atom": 27.06, "magnetic_order": "none", "formation_energy_with_spin_orbit_eV_per_atom": -1.552, "band_gap_with_spin_orbit_eV": 0.0, "states_at_fermi_level_with_spin_orbit_per_eV_per_atom": 0.53, "dimensions_of_bonding": 3, "is_polar": false, "nearest_neighbours_Å": {"Y–Au": 2.87, "Y–Se": 2.91, "Y–Te": 3.09}, "neighbours": {"Y1": "1 Au at 2.89 Å, 2 Se at 2.91 Å and 3 Te (2 at 3.09 and 1 at 3.15 Å)", "Y2": "2 Au at 2.87 Å, 1 Se at 2.95 Å and 3 Te (1 at 3.09 and 2 at 3.14 Å)", "Au": "6 Y (4 at 2.87 and 2 at 2.89 Å) [octahedron]", "Te1": "6 Y at 3.09 Å", "Te2": "6 Y (4 at 3.14 and 2 at 3.15 Å)", "Se": "6 Y (4 at 2.91 and 2 at 2.95 Å)"}, "shortest_distances_of_other_pairs_Å": {"Y–Y": 3.96}, "lowest_mixture_of_other_formulas": [{"formula": "Y2TeSe", "space_group": "P6_3/mmc", "share_of_atoms": 0.5, "formation_energy_eV_per_atom": -1.85, "structure_is_by_analogy": true}, {"formula": "Y6AuTe5", "space_group": "C2/m", "share_of_atoms": 0.3, "formation_energy_eV_per_atom": -1.502, "structure_is_from": "Alexandria"}, {"formula": "YAu", "space_group": "Cmcm", "share_of_atoms": 0.2, "formation_energy_eV_per_atom": -0.939, "structure_is_from": "the Materials Project"}], "energy_above_that_mixture_meV_per_atom": 23}, "notes_on_the_results": {"notes": ["Through its 3 Te and 2 Se, Y1 shares edges with 8 Y, and corners with 9 Y (Y–Se/Te–Y 85 to 180°). Through its 3 Te and 1 Se, Y2 shares edges with 5 Y, and corners with 10 Y (Y–Se/Te–Y 82 to 180°). That count leaves out Au.", "No lower state came from starting with parallel or opposed spins. The first, coarse run had moments, which died in the relaxation."], "on_the_method": {"known_error": "On compounds with a large volume per atom in our tests, it missed measured formation enthalpies by 0.06 eV per atom and volumes by 1.7% on average. Its competing phases and elements may have used any of our builds. Put on one zero, their energies agreed within 0.13 meV per atom in nine of ten, but about one magnetic run in fifty ended in another state."}}, "run_times": {"relaxation_and_ground_state": ["The learned potential PET-MAD, first guess at the structure, which DFT may not use (8 atoms): 13 s on 4 vCPUs (AMD EPYC).", "Our DFT code, r²SCAN+rVV10 single point, 3 runs (8 atoms): from 6 s (160 k-points, light settings) to 15 s (48 k-points, spin-polarised) on 4 vCPUs (AMD EPYC), summing to 32 s.", "Our DFT code, r²SCAN+rVV10 single point, 9 runs: from 8 s (8 atoms, 144 k-points, spin-polarised, light settings) to 17 s (16 atoms, 80 k-points, spin-polarised, light settings) on 16 vCPUs (AMD EPYC), summing to 1.8 min.", "Our DFT code, r²SCAN+rVV10 relaxation (8 atoms, 168 k-points, spin-polarised, 5 steps): 25 s on 16 vCPUs (AMD EPYC).", "Our DFT code, r²SCAN+rVV10 single point with band energies (8 atoms, 240 k-points, bands at 311 k-points): 14 s on 16 vCPUs (AMD EPYC).", "Our DFT code, r²SCAN+rVV10 single point with density of states (8 atoms, 105 k-points, 840-point k-mesh for the density of states): 11 s on 16 vCPUs (AMD EPYC).", "Our DFT code, r²SCAN+rVV10+SOC single point with density of states (8 atoms, 105 k-points, 840-point k-mesh for the density of states): 42 s on 16 vCPUs (AMD EPYC).", "Together these used 56 vCPU-minutes."]}}